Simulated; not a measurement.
{"formula": "Ba2Ag4InGa3", "space_group": "P-4m2", "property": "plasma frequency and Fermi velocity", "method": {"name": "r²SCAN", "program": "The DFT code and BoltzTraP2 26.3.1", "known_error": "In our tests on 28 metals, its plasma frequencies missed the measured ones by 13% in the median and were mostly too high, most of all in the magnets Fe and FeSn, at 1.7 and 2.6 times the measured."}, "notes": ["BoltzTraP2 interpolated the bands from 550 irreducible k-points. The sums over the Fermi surface are at 300 K, without spin–orbit coupling. The plasma frequency is Drude's, unscreened. All electrons are taken to have one mean free path λ, which isn't calculated. Correlations that make electrons heavier are left out."], "values": {"plasma_frequency_eV": 4.21, "rms_fermi_velocity_1e5_m_per_s": 5.1, "resistivity_times_mean_free_path_1e-16_ohm_m2": 16.0, "lowest_plasma_frequency_eV": 3.09, "highest_plasma_frequency_eV": 4.66, "resistivity_times_mean_free_path_along_best_axis_1e-16_ohm_m2": 12.7, "resistivity_times_mean_free_path_along_worst_axis_1e-16_ohm_m2": 33.1}, "structure": {"cell": {"a": 4.732, "c": 10.859}, "sites": [["Ba", "2g", 0, 0.5, 0.2441], ["Ag", "1a", 0, 0, 0], ["Ag", "1b", 0.5, 0.5, 0], ["Ag", "2g", 0, 0.5, 0.6402], ["In", "1c", 0.5, 0.5, 0.5], ["Ga", "1d", 0, 0, 0.5], ["Ga", "2g", 0, 0.5, 0.8876]], "relaxed_in": "r²SCAN", "starting_structure": "a calculated one from the Alexandria database"}, "ground_state": {"method": "r²SCAN", "program": "dft", "energy_above_hull_meV_per_atom": 56, "magnetic_order": "none"}, "notes_on_the_results": {"notes": ["The plasma frequency is 4.66 eV in the ab plane and 3.09 along c, with a root mean square of 4.21. On their own k-mesh, these sums have 0.63 states per eV and atom at the Fermi level.", "The resistivity times λ is 12.7 × 10⁻¹⁶ Ω m² in the ab plane and 33.1 along c, with a harmonic mean of 16.0."]}, "run_times": {"this_property": ["r²SCAN single point with band energies (10 atoms, 196 k-points, bands at 40 k-points): 44 s on 4 vCPUs (Intel Xeon).", "r²SCAN single point with band energies, 6 runs (10 atoms, 196 k-points): from 16 s (bands at 93 k-points) to 41 s (bands at 320 k-points) on 16 vCPUs (AMD EPYC), summing to 2.9 min.", "BoltzTraP2, band interpolation and Boltzmann transport, 4 runs (10 atoms): from 4 s (7 bands, 40 irreducible k-points) to 7 s (8 bands, 550 irreducible k-points) on 4 vCPUs (Intel Xeon), summing to 21 s.", "Together these used 51 vCPU-minutes."]}}